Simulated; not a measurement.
{"property": "how strain changes a hop's barrier", "host": "germanium", "formula": "Ge", "defect": "an interstitial Al", "symbol": "Al_i", "method": "Plane-wave PAW DFT, in a supercell of 256 sites with one k-point away from Γ, Gaussian smearing of 0.01 eV and no symmetry, at 0 K and without vibrations, dispersion or spin–orbit coupling. The starts are the lowest form and the highest saddle of the lowest path for long-range travel that a search with elastic bands had found in r²SCAN, without strain and with an older build. r²SCAN relaxed the atoms to 0.005 eV/Å without strain, and to 0.01 at each strain of the series. The saddle, to twice those forces, came from a minimum-mode search that tested its curvature and order once but not its ends, and was mostly followed by relaxations across that mode and our own Newton steps along it. HSE06 and PBEsol each moved the atoms again, without strain. Each method has its own lattice and elastic constants, and its cutoff's middle is 450 eV in r²SCAN, 390 eV in HSE06 and 390 eV in PBEsol. Each relaxed cell was searched for lower electronic states. A strained one starts from the unstrained structure and magnetic order, so another form may come lower under strain. Dipoles come from the stress less the perfect supercell's, averaged over the defect's own symmetry. Charged formation energies have Kumagai and Oba's correction, with r²SCAN's static permittivity and its slope in the strain. Their dipoles take the band edge's own slope, in place of the program's estimated offset. A barrier is a plain difference of energies.", "known_error": "This kind missed its check against measurements. The main methods missed five measured migration volumes, all small, by 93% of their mean size on average. Only one was in a host with a gap, germanium, where r²SCAN has the right sign but over twice the size. No saddle's anisotropy was checked. A migration volume can depend on the supercell's size, mostly in oxides and Ge. In r²SCAN a larger supercell changed 13 of 77 migration volumes by over 10% and 0.5 Å³, with a median of 19% among those. Ten of them were among the 32 in oxides, and two among the five in Ge.", "definitions": "Strain and stress are positive in tension. The conventional cell's a lies along x and its b in the plane of x and y, and tensors are listed as xx, yy, zz, yz, xz and xy. The elastic dipole is minus the formation energy's slope in the strain, with the atoms' chemical potentials fixed. The relaxation volume is that energy's slope in the pressure, where 1 Å³ is 6.24 meV/GPa. It's the crystal's change of volume at a fixed number of sites. An atom's listed neighbours are only its nearest, and may leave out bonds that are over about a tenth longer. A charged defect's values depend on where its electrons go, and have the Fermi level tied to the valence band's top unless they name the conduction band. Where a strain splits either edge, dipoles and slopes take its mean. Germanium's gap and conduction edge are taken at L, as in the real crystal, though a method can put Γ lower. The barrier is the saddle's energy over the lowest form's, which needn't lie beside it, and leaves out the defect's formation. The migration dipole is the saddle's less the mean over the lowest form's orientations, and a positive migration volume means that pressure raises the barrier. Under biaxial strain the crystal is a film on the named plane with a free face, and under uniaxial stress a bar along the named direction with free sides, both by linear elasticity. Slopes are for the printed orientation under each equivalent plane or direction. The series takes at each sign the one that lowers the energy most, as if the defect could turn, and does so for the form and the saddle separately, so it gives the easiest copy of this hop, which needn't be enough for long-range travel. The barrier's slopes hold only while a strain splits the lowest form's orientations by less than kT.", "notes": ["In this host relaxation volumes, and the slopes that follow from them, depend on the supercell's size. In r²SCAN a larger supercell changed 9 of 13 tested states' relaxation volumes in this host by 12 to 36%.", "This charge needn't be the stable one at a given Fermi level.", "In r²SCAN the search for lower electronic states lowered the saddle by 0.08 eV, and the values are for that lower state."], "host_crystal": {"space_group": "Fd-3m", "a_b_c_Å": {"r²SCAN": [5.676, 5.676, 5.676], "HSE06": [5.686, 5.686, 5.686], "PBEsol": [5.676, 5.676, 5.676]}, "volume_per_atom_Å3": {"r²SCAN": 22.86, "HSE06": 22.98, "PBEsol": 22.85}, "bulk_modulus_GPa": {"r²SCAN": 72, "HSE06": 72, "PBEsol": 68}, "elastic_constants_in_r²SCAN_GPa": {"C11": 127, "C12": 44, "C44": 67}, "band_gap_eV": {"r²SCAN": 0.43, "HSE06": 0.74, "PBEsol": 0.09}, "gap_under_pressure_meV_per_GPa": {"r²SCAN": 46.5, "HSE06": 50.6, "PBEsol": 44.1}}, "lowest_form": {"charge": 1, "net_spin_μB": 0, "structure_in_r²SCAN": {"point_group_within_0.04_Å": "-43m", "in_words": "One Al lies between the sites, with 4 Ge at 2.58 to 2.59 Å and 6 Ge at 2.89 Å.", "nearest_atoms_Å": ["Al 0.00 0.00 0.00", "Ge -1.49 1.49 -1.49", "Ge -1.49 -1.49 1.49", "Ge 1.49 1.49 1.49", "Ge 1.49 -1.49 -1.49", "Ge 0.00 0.00 -2.89", "Ge 0.00 -2.89 0.00", "Ge 2.89 0.00 0.00", "Ge -2.89 0.00 0.00", "Ge 0.00 2.89 0.00", "Ge 0.00 0.00 2.89"]}, "Bader_charges_and_volumes_in_r²SCAN": "Al +1.20 e and 11.5 Å³", "elastic_dipole_eV": {"r²SCAN": [10.0, 10.0, 10.0, 0.0, 0.0, 0.0], "HSE06": [9.8, 9.8, 9.8, 0.0, 0.0, 0.0], "PBEsol": [9.6, 9.6, 9.6, 0.0, 0.0, 0.0]}, "relaxation_volume_Å3": {"r²SCAN": 22.4, "HSE06": 21.7, "PBEsol": 22.5}, "relaxation_volume_with_the_Fermi_level_at_the_conduction_band_Å3": {"r²SCAN": 29.9, "HSE06": 29.8, "PBEsol": 29.6}}, "saddle": {"charge": 1, "net_spin_μB": 0, "structure_in_r²SCAN": {"point_group_within_0.04_Å": "-3m", "in_words": "One Al lies between the sites, with 6 Ge at 2.52 Å.", "nearest_atoms_Å": ["Al 0.00 0.00 0.00", "Ge -0.76 -2.29 0.76", "Ge 2.29 0.76 0.76", "Ge -2.29 -0.76 -0.76", "Ge 0.76 2.29 -0.76", "Ge -0.76 0.76 -2.29", "Ge 0.76 -0.76 2.29"]}, "Bader_charges_and_volumes_in_r²SCAN": "Al +1.42 e and 11.5 Å³", "elastic_dipole_eV": {"r²SCAN": [11.6, 11.6, 11.6, -1.5, 1.5, 1.5], "HSE06": [11.5, 11.5, 11.5, -2.6, 2.6, 2.6], "PBEsol": [12.4, 12.4, 12.4, -2.1, 2.1, 2.1]}, "relaxation_volume_Å3": {"r²SCAN": 25.9, "HSE06": 25.4, "PBEsol": 29.1}, "relaxation_volume_with_the_Fermi_level_at_the_conduction_band_Å3": {"r²SCAN": 33.3, "HSE06": 33.5, "PBEsol": 36.2}}, "hop": {"largest_moves_between_its_ends": "Al by (-1.4, 1.4, 1.4) Å", "barrier_eV": {"r²SCAN": 0.97, "HSE06": 1.11, "PBEsol": 1.0}, "migration_dipole_eV": {"r²SCAN": [1.5, 1.5, 1.5, -1.5, 1.5, 1.5], "HSE06": [1.7, 1.7, 1.7, -2.6, 2.6, 2.6], "PBEsol": [2.8, 2.8, 2.8, -2.1, 2.1, 2.1]}, "migration_volume_Å3": {"r²SCAN": 3.5, "HSE06": 3.7, "PBEsol": 6.5}, "slopes_of_the_barrier": {"meV_per_%_of_biaxial_strain": {"(0 0 1), (0 1 0), (1 0 0)": {"r²SCAN": -20, "HSE06": -22, "PBEsol": -32}}, "meV_per_%_of_strain_under_uniaxial_stress": {"[1 1 0], [1 0 1], [0 1 -1]": {"r²SCAN": -25, "HSE06": -37, "PBEsol": -37}, "[1 -1 0], [1 0 -1], [0 1 1]": {"r²SCAN": 5, "HSE06": 15, "PBEsol": 6}}}, "classical_rates_with_an_assumed_prefactor_of_1e13_per_s": {"at_400_°C": {"log10_of_hops_per_s": {"r²SCAN": 5.8, "HSE06": 4.7, "PBEsol": 5.5}, "factor_at_1_GPa_of_pressure": {"r²SCAN": 0.69, "HSE06": 0.67, "PBEsol": 0.49}, "range_of_the_methods_in_decades": 1.0}}}, "agreement_of_the_methods": "Each of the defect's volumes and slopes has 3 methods. Of the 8 that aren't close to zero, they agree on every sign, and their range is a median 22% of the largest size.", "series_in_r²SCAN": {"hydrostatic_pressure": {"volume_change_%": [-1.5, 0.0, 1.5], "pressure_GPa": [1.12, 0.0, -1.04], "lowest_form": {"mean_distance_from_Al_to_its_10_nearest_Ge_Å": [2.756, 2.768, 2.78]}, "saddle": {"mean_distance_from_Al_to_its_6_nearest_Ge_Å": [2.515, 2.525, 2.535]}, "barrier_eV": [0.991, 0.968, 0.944]}, "biaxial_strain_on_(0 0 1)_unless_another_is_named": {"strain_%": [-2.0, -1.0, 0.0, 1.0, 2.0], "stress_GPa": [-3.03, -1.46, 0.0, 1.35, 2.52], "volume_change_per_unit_strain": 1.3, "lowest_form": {"mean_distance_from_Al_to_its_10_nearest_Ge_Å": [2.746, 2.757, 2.768, 2.779, 2.79]}, "saddle": {"mean_distance_from_Al_to_its_6_nearest_Ge_Å": [2.507, 2.516, 2.525, 2.534, 2.544]}, "barrier_eV": [1.002, 0.986, 0.968, 0.946, 0.918]}, "uniaxial_stress_along_[1 1 0]_unless_another_is_named": {"strain_%": [-1.0, 0.0, 1.0], "stress_GPa": [-1.42, 0.0, 1.34], "volume_change_per_unit_strain": 0.64, "lowest_form": {"mean_distance_from_Al_to_its_10_nearest_Ge_Å": [2.763, 2.768, 2.774]}, "saddle": {"direction": ["[1 -1 0]", null, "[1 1 0]"], "mean_distance_from_Al_to_its_6_nearest_Ge_Å": [2.525, 2.525, 2.534]}, "barrier_eV": [0.961, 0.968, 0.94]}}, "run_times": ["r²SCAN relaxation and search for lower states of the perfect supercell, in the DFT code (256 atoms): 252 s on 32 vCPUs (AMD EPYC).", "r²SCAN relaxation and search for lower states, in the DFT code (257 atoms): 260 s on 32 vCPUs (AMD EPYC).", "r²SCAN relaxations and searches for lower states under strain of the perfect supercell, in the DFT code, 4 runs (256 atoms): 372 to 753 s each on 32 vCPUs (AMD EPYC).", "r²SCAN relaxations and searches for lower states under strain, in the DFT code (257 atoms): 1,925 s on 32 vCPUs (AMD EPYC).", "r²SCAN saddle search and search for lower states, in the DFT code (257 atoms): 3,219 s on 32 vCPUs (Intel Xeon).", "r²SCAN saddle searches and searches for lower states under strain, in the DFT code (257 atoms): 8,559 s on 32 vCPUs (AMD EPYC).", "HSE06 relaxation and search for lower states of the perfect supercell, in the DFT code (256 atoms): 84 s on one H200.", "HSE06 relaxation and search for lower states, in the DFT code (257 atoms): 85 s on one H200.", "HSE06 saddle search and search for lower states, in the DFT code (257 atoms): 233 s on one H200.", "PBEsol relaxation and search for lower states of the perfect supercell, in the DFT code (256 atoms): 150 s on 32 vCPUs (AMD EPYC).", "PBEsol relaxation and search for lower states, in the DFT code (257 atoms): 160 s on 32 vCPUs (AMD EPYC).", "PBEsol saddle search and search for lower states, in the DFT code (257 atoms): 530 s on 32 vCPUs (AMD EPYC)."]}